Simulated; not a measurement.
{"step": "CH2NH2* → CHNH2* + H*", "face": "IrSi(011)", "about": "Part of a network of reactions for the thermal atomic layer deposition of IrSi on itself. The slab was cut from the crystal at rev-vdW-DF2's lattice (a = 5.556, b = 3.295, c = 6.265 Å), and is 7.4 Å thick, with its lowest 50% of atoms held and Si outermost. In rev-vdW-DF2 it had the lowest surface energy, by only 1 to 3%, of 38 endings of 9 low-index faces that aren't polar, each in its smallest cell, at chemical potentials midway between those of the film's equilibria with its two neighbouring solids. In rev-vdW-DF2's tests of this slab with Cl, CO and an adatom, a finer k-mesh than the energies' moved an energy of adsorption by up to 0.03 eV (1.6%), and more held layers by 0.07 eV (4.1%), where the percentages are of those energies' mean size.", "method": "Plane-wave PAW DFT in our DFT code. rev-vdW-DF2 made the structures and vibrations, from starts that learned potentials proposed, and r²SCAN+rVV10, optB88-vdW and RPBE are single points on those structures. optB88-vdW is close kin to rev-vdW-DF2, so their agreement shows little, and RPBE has no dispersion, so it binds large fragments too weakly. A star marks what is adsorbed. Each fragment is alone in its cell on a clean face, where a film that grows is crowded and rough. Energies are electronic, with no zero-point energy unless they say so. The slab is Ir48Si48, with its lowest 48 atoms held, in a cell of 1.57 nm² by 25 Å, with a dipole correction. Its k-mesh is 2×2 shifted for structures and 2×2 shifted for energies, which are extrapolated from a Gaussian smearing of 0.2 eV. Each energy had a search for lower electronic states. rev-vdW-DF2's also tested for a magnet, and the other methods have spin only where it found one. Wavenumbers are with the slab held still, so by the reduced mass the stretch of a bond to one of its atoms is too low, by up to about half where that atom is much the lighter. Reactants and products are each at their lowest found, and apart, from runs that aren't among those timed here. Atoms count as bonded within 1.22 times the sum of their covalent radii plus 0.1 Å, and hollows of different stacking aren't told apart.", "search": "The learned potential PET-MAD began 18 scans and 40 guesses with the bonds half made, and refined the lowest, which it also tried at 24 other places. Another learned potential climbed from 32 copies of the lowest tops. DFT tried 4 of the lowest paths, and a lower one may exist. Moves between sites and conformers are taken to be faster than the step. One calculator jumped between all these structures, which is the likely cause of any warning on its trajectory's energy.", "known_errors": ["Against 15 barriers of small molecules on Ru, Rh, Ir and NiAl, derived from measurements (three are those of functionals that match molecular beams, one of them RPBE), the mean absolute error was 0.41 eV (46% of the mean size) in rev-vdW-DF2, 0.50 (55%) in r²SCAN+rVV10, 0.35 (39%) in optB88-vdW and 0.16 (18%) in RPBE. On average rev-vdW-DF2 put the 7 from the gas 0.56 eV (77%) too low, the 5 splittings on the surface 0.29 eV (31%) too low and the 3 recombinations 0.28 eV (22%) too high. In rev-vdW-DF2, 29 differences between them of over 0.2 eV (0.87 on average) were 58% off, and 86% had the right sign. So rev-vdW-DF2 missed our pass mark (0.2 eV and 25%, with differences under 50% off and 85% right in sign). RPBE met it. Trends between faces are barely tested. No measured case had a halogen, a precursor or a large ligand, or was on Mo or a silicide.", "A random 162 steps were searched again on PET-MAD alone, about three times as hard and from another seed. In rev-vdW-DF2 its top was over 0.1 eV lower (about 14% of a typical barrier) in 24, and that much higher in 11. Only 10 of the lower ones were converged saddles that lead to the products, and those were at most 0.5 eV lower.", "As a test of the program alone, VASP made r²SCAN+rVV10 single points on the same structures for 1099 steps of smaller fragments without spin. Its barriers differed from our DFT code's by a mean 0.004 eV (0.6% of their mean size), and by at most 0.03."], "outcome": "The top is a saddle that was converged on DFT's forces, with a negative curvature along its mode. DFT relaxations from its two sides gave the structures before and after it. Those could stop at 0.05 eV/Å, so either may be a shelf and no true minimum.", "top_above_the_reactants_eV": {"rev-vdW-DF2": 0.78, "r²SCAN+rVV10": 0.88, "optB88-vdW": 0.74, "RPBE": 0.67, "range": "0.21 eV, 27% of their mean size (0.14 eV without RPBE)"}, "reaction_energy_eV": {"rev-vdW-DF2": 0.27, "r²SCAN+rVV10": 0.16, "optB88-vdW": 0.36, "RPBE": 0.34, "range": "0.20 eV, 71% of their mean size (0.20 eV without RPBE)", "signs": "agree"}, "rates": {"about": "By transition-state theory, at kT/h over the highest in free energy of the top and the two sides, with no tunnelling, diffusion or count of equivalent paths. Where two fragments meet, a constant is per site, and is to be multiplied by both coverages. The adsorbate's atoms vibrate harmonically on a rigid slab, with imaginary modes and those under 50 cm⁻¹ raised to that, which understates the entropy of what is loosely bound.", "°C": [200, 300, 400], "forward": {"rev-vdW-DF2_zero_point_change_to_the_top_eV": -0.18, "rev-vdW-DF2_prefactor_over_the_top_at_300_°C_per_s": "1.9e+13", "log10_rate_constant_per_s": {"rev-vdW-DF2": [6.9, 8.1, 8.9], "r²SCAN+rVV10": [5.7, 7.1, 8.1], "optB88-vdW": [7.3, 8.4, 9.2], "RPBE": [8.1, 9.1, 9.8], "range": [2.4, 2.0, 1.7], "range_without_RPBE": [1.6, 1.3, 1.1]}}, "backward": {"rev-vdW-DF2_zero_point_change_to_the_top_eV": -0.06, "rev-vdW-DF2_prefactor_over_the_top_at_300_°C_per_s": "3.1e+13", "log10_rate_constant_per_s": {"rev-vdW-DF2": [8.6, 9.5, 10.2], "r²SCAN+rVV10": [6.4, 7.7, 8.6], "optB88-vdW": [10.0, 10.7, 11.1], "RPBE": [10.5, 11.1, 11.5], "range": [4.1, 3.4, 2.9], "range_without_RPBE": [3.6, 3.0, 2.5]}}}, "in_rev-vdW-DF2": {"apart": {"CH2NH2*": "C to 1 Ir; N to 1 Si", "CHNH2*": "C to 1 Ir and 1 Si; N to 1 Si", "H*": "H to 1 Ir"}, "along_the_path": {"before": {"eV_against_the_top_on_the_structures_mesh": -0.66, "parting_C1–H3_Å": 1.1, "bonded": "C to 1 Si; N to 1 Si"}, "top": {"eV_against_the_top_on_the_structures_mesh": 0.0, "parting_C1–H3_Å": 1.33, "bonded": "C to 1 Si; H to 1 Ir"}, "after": {"eV_against_the_top_on_the_structures_mesh": -0.22, "parting_C1–H3_Å": 2.38, "bonded": "C to 1 Si; H to 1 Ir"}}, "at_the_top": {"bonds_to_the_slab_Å": {"C1–Si(s)": [1.9], "H3–Ir(s)": [1.85]}, "own_bonds_Å": {"C1–H2": 1.1, "C1–H3": 1.33, "C1–N4": 1.38, "N4–H5": 1.02, "N4–H6": 1.02}, "bader_charge_e": -0.44, "bader_charges_e": {"C1": -0.19, "H2": 0.06, "H3": -0.02, "N4": -1.06, "H5": 0.38, "H6": 0.39}, "work_function_eV": {"clean": 4.95, "with_it": 4.55}, "d_band_centre_of_the_bonded_atoms_when_clean_eV": -2.08, "largest_move_of_a_slab_atom_Å": 0.2, "wavenumbers_cm-1": "139i 109 120 278 316 449 545 647 898 1041 1160 1227 1300 1357 1590 2992 3335 3483", "structure_Å": "C1 0.00 0.00 1.74; H2 -0.20 0.85 2.40; H3 0.91 0.61 0.99; N4 0.50 -1.11 2.38; H5 1.23 -0.98 3.08; H6 0.62 -1.95 1.80; Si(s) -1.06 -0.15 0.17; Ir(s) 0.96 1.07 -0.80"}}, "run_times": ["a search for a fragment's poses with the learned potential PET-MAD (102 atoms): 114 s on 16 vCPUs (AMD EPYC).", "a search for a step's saddles with the learned potential PET-MAD (102 atoms): 949 s on 16 vCPUs (AMD EPYC).", "rev-vdW-DF2 search for a saddle and its ends in our DFT code, with the learned potential PET-MAD choosing the steps, 2 runs (102 atoms): 1,272 to 1,436 s each on 16 vCPUs (AMD EPYC, Intel Xeon).", "rev-vdW-DF2 relaxation of a slab in our DFT code (96 atoms): 55 s on 16 vCPUs (AMD EPYC).", "rev-vdW-DF2 single point on a slab in our DFT code, with a search for lower electronic states, 3 runs (96 to 102 atoms): 29 to 327 s each on 16 vCPUs (AMD EPYC).", "r²SCAN+rVV10 single point on a slab in our DFT code, with a search for lower electronic states, 2 runs (96 to 102 atoms): 116 to 188 s each on 16 vCPUs (AMD EPYC, Intel Xeon).", "optB88-vdW single point on a slab in our DFT code, with a search for lower electronic states, 2 runs (96 to 102 atoms): 31 to 145 s each on 16 vCPUs (AMD EPYC, Intel Xeon).", "RPBE single point on a slab in our DFT code, with a search for lower electronic states, 2 runs (96 to 102 atoms): 21 to 41 s each on 16 vCPUs (AMD EPYC, Intel Xeon).", "searches for saddles and their ends with a learned potential, and not DFT (102 atoms): 7 s on one shared H100.", "rev-vdW-DF2 force constants of an adsorbate by finite differences in our DFT code (102 atoms): 651 s on 16 vCPUs (AMD EPYC)."]}